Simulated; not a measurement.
{"formula": "Cs2RbMgBr5", "space_group": "Immm", "property": "spin–orbit splittings at the band edges", "method": {"name": "r²SCAN with spin–orbit coupling", "program": "dft", "known_error": "In our tests on 11 semiconductors with no atom heavier than tellurium, r²SCAN's split-off energies were typically 5% under the measured ones (in Carrier and Wei, arXiv:cond-mat/0403409), while its gaps are usually too narrow, and its spin splittings have had only one test against measurement (Sakano et al., arXiv:1205.3005)."}, "notes": ["The bands, and so the gap, were made self-consistent with spin–orbit coupling, with no atom moved.", "The crystal has an inversion, which with time reversal keeps every level twofold, so no band's spins are split.", "The remaining notes are on the crystal's structure and ground state.", "The gap of a halide in r²SCAN+rVV10 is typically 25 to 35% too narrow, by our tests."], "structure": {"cell": {"a": 5.221, "b": 7.768, "c": 16.758}, "sites": [["Cs", "4i", 0, 0, 0.2908], ["Rb", "2b", 0, 0.5, 0.5], ["Mg", "2d", 0.5, 0, 0.5], ["Br", "2c", 0.5, 0.5, 0], ["Br", "8l", 0, 0.2516, 0.1131]], "relaxed_in": "r²SCAN+rVV10", "starting_structure": "a calculated one from the Alexandria database"}, "values": {"r²SCAN_gap_without_the_coupling_eV": 4.4, "r²SCAN_gap_with_the_coupling_eV": 4.37, "valence_top_at": "Γ", "conduction_bottom_at": "Γ", "valence_spin_splitting_meV": 0, "valence_spin_splitting_coefficient_α_eV_Å": 0, "conduction_spin_splitting_meV": 0, "conduction_spin_splitting_coefficient_α_eV_Å": 0}, "ground_state": {"method": "r²SCAN+rVV10", "program": "dft", "energy_above_hull_meV_per_atom": 51, "magnetic_order": "none"}, "notes_on_the_results": {"notes": ["Without the coupling, neither edge is a threefold level that lies clear of the other bands, so no split-off energy is given."]}, "run_times": {"this_property": ["r²SCAN single point, 2 runs (9 atoms): 7 s (24 k-points) and 13 s (135 k-points) on 4 vCPUs (Intel Xeon).", "r²SCAN single point with band energies, 2 runs (9 atoms, 24 k-points): 7 s (bands at 4 k-points) and 15 s (bands at 47 k-points) on 4 vCPUs (Intel Xeon).", "r²SCAN+SOC single point with band energies (9 atoms, 24 k-points, with a search for the band edges over many further k-points): 12 s on 16 vCPUs (Intel Xeon).", "Together these used 6.0 vCPU-minutes."]}}